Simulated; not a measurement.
{"formula": "Au3In2", "space_group": "P-3m1", "property": "orbital make-up of the electronic states", "method": {"name": "r²SCAN, with Löwdin's projections of the states", "program": "our DFT code", "known_error": "In our tests on 61 crystals, our DFT code and VASP agreed within 0.05 eV on a centre and 1 point on a share nine times in ten, but another choice of orbitals often changes a share by 10 to 60% of itself, and typically moves a centre by 0.1 eV, or by 0.3 for an early metal's d and 0.7 for a metal's p."}, "notes": ["Our DFT code projects the states on free atoms' orbitals, made orthogonal by Löwdin's method, and our own script averages over energy, so counts and shares are approximate.", "A shell's centre is the mean energy of the middle 80% of its filled states, over all its element's atoms, and its marks are the means around their 10% and 90% points. Its count includes its share of the bonds, so a formally empty shell has one too.", "Energies are from the Fermi level, and states are counted down to −12 eV, or −17 for In 5s and In 5p. A shell may have gaps between its marks, so its centre is a mean and needn't be a level. Weight in a distant band can pull a mark far out, and the centre too.", "Densities of states are of both spins, and are converged to about 5%, except beside narrow peaks and in dips. Those at the Fermi level are averaged over about 0.1 eV, so beside a steep edge they take in its tail.", "The rest of the states lies in shells that aren't named, such as most elements' outer s, or in no orbital, as between the atoms. Most metals' empty p shells aren't projected on, so their neighbours' counts and shares take in part of that weight.", "These states are calculated without spin–orbit coupling, which would split Au 5d and In 5p."], "values": {"filled_shells": {"Au 5d": {"electrons_per_atom": 9.6, "centre_eV": -4.84, "lower_mark_eV": -6.3, "upper_mark_eV": -3.3}, "In 5s": {"electrons_per_atom": 1.3, "centre_eV": -5.83, "lower_mark_eV": -8.8, "upper_mark_eV": -1.1}, "In 5p": {"electrons_per_atom": 2.2, "centre_eV": -3.78, "lower_mark_eV": -7.5, "upper_mark_eV": -0.6}}, "states_at_the_fermi_level_per_eV_per_atom": 0.26, "mean_states_per_eV_per_atom_in_ranges_from_the_fermi_level": {"−1.5 to 0 eV": 0.31, "−0.3 to 0 eV": 0.26, "0 to 0.3 eV": 0.26, "0 to 1.5 eV": 0.3}, "shares_at_the_fermi_level_percent": {"In 5p": 46, "Au 5d": 16, "In 5s": 16, "the rest": 22}, "states_at_the_fermi_level_per_eV_per_atom_of_its_element": {"Au 5d": 0.07, "In 5s": 0.1, "In 5p": 0.3}}, "structure": {"cell": {"a": 4.616, "c": 5.748}, "sites": [["Au", "1a", 0, 0, 0], ["Au", "2d", "1/3", "2/3", 0.1944], ["In", "2d", "1/3", "2/3", 0.6786]], "relaxed_in": "r²SCAN", "starting_structure": "a calculated one from the Materials Project"}, "ground_state": {"method": "r²SCAN", "program": "our DFT code", "energy_above_hull_meV_per_atom": 7, "magnetic_order": "none"}, "notes_on_the_results": {"notes": ["Within 1.5 eV of the Fermi level the density of states, per eV and atom and averaged over about 0.1 eV, is highest (0.34) at +1.05 eV. Within 1.5 eV of the Fermi level it is lowest (0.25) at +0.25 eV."]}, "run_times": {"this_property": ["Our DFT code, r²SCAN single point with density of states (5 atoms, 486 k-points, 3,468-point k-mesh for the density of states): 21 s on 4 vCPUs (AMD EPYC)."]}}